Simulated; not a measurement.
{"film": "amorphous In–Ga–Zn oxide (In:Ga:Zn = 1:1:2)", "defect": "an oxygen vacancy", "method": "Plane-wave PAW DFT in VASP 6.6.1, with the potentials In_d, Ga_d_GW, Zn, O and H, at 450 eV, in a periodic amorphous cell of about 72 metal atoms, made self-consistent at the one k-point (¼, ¼, ¼). Each run begins with a rough one in PBEsol, which in a charged cell gives a BRMIX warning, as it starts from neutral atoms. Every run is a single point at a structure that r²SCAN relaxed in our DFT code, in a cell that a learned potential had quenched. A defect's structure is a minimum from a search about one site. It needn't be the lowest there, nor its charge the stable one. The cell has one defect for about 100 O, and a uniform background cancels any charge. Its O are matched to the perfect film's by the least movement, which also names any vacant site, and a distance from the defect is from the nearest of that site and its H. The O K edge is the absorption of X-rays by one O's 1s electron, in the dipole approximation, as the mean of three polarisations. The cell is made self-consistent, without spin, with a whole 1s electron or half of one taken from that O and from the cell, in the meta-GGA r²SCAN or LAK. With that density held, the empty levels are found at four special k-points. A line's energy is its level, plus the cost in total energy of the whole hole in the same functional, plus one constant for each method, which puts crystalline ZnO's highest peak at 537.6 eV, the median of seven published spectra, which span 1.1 eV. Lines are Gaussians, 1 eV wide at half height, and there are no vibrations or excitations of a second electron. Everything is for 528 to 548 eV. The edge is where the cross-section first reaches 0.25 Mb, the mean energy is weighted by it, and a peak is a maximum that stands out by 3% of the highest. An initial-state shift is the depth of r²SCAN's 1s level with no hole, less the mean in the perfect cell. For that, the levels of the half of the atoms that lie furthest from the defect are aligned with the perfect cell's. The O is the hydroxyl's, or at a vacancy the one within 4 Å whose level the vacancy changes most, up or down. It's compared with the O at the same site of the perfect film. A film's spectrum would be the mean over all its O. In, Ga and Zn count as bonded to O within 2.65, 2.35 and 2.5 Å, and to H within 2.45, 2.2 and 2.25, and H to O within 1.3. Sites with no such form, which can be most of them, give no value. Two sites that lead to one form count once, and a quantity is over those that have it in all its methods.", "film's_making": "The film is modelled by 8 cubic, periodic and stoichiometric cells of 162 atoms, with no surface and no hydrogen of their own. A learned potential cooled each from a melt, at 30 K/ps from 1,900 to 700 K, at no pressure. Most compositions were cooled more slowly, but those like this one then tend to crystallise. r²SCAN relaxed the cells to zero pressure, though a cube keeps a shear stress of about 1 GPa, and aged them: it put a vacancy (neutral, and +2) or a proton at each O, or a hydride beside each metal atom, relaxed, undid that and relaxed again, and kept any form that was over 0.04 eV lower with no O–O or metal–metal bond. A wider search can still find lower ones. A sputtered or ALD film isn't made so, and its structure may differ.", "known_errors": "At three sites in r²SCAN with a whole hole, a 3×3×3 mesh in place of the four k-points changed the cross-section by 1% on average, and moved the edge and peaks by at most 0.1 eV, though a faint peak can come or go. No larger cell was tried, and no second code has repeated a spectrum.", "lab_check": "Six measured peaks of crystalline β-Ga₂O₃, In₂O₃ and Mg(OH)₂ were compared with our nearest ones. On the scale that we had fixed beforehand, from the highest peaks of ZnO and MgO, r²SCAN's with a whole hole were 1.0 eV off on average, or 30% of the peaks' spacing, which misses our bar of 15%. That matched different peaks of MgO, so after seeing the spectra we set the scale here on ZnO alone. On it the miss is 0.5 eV (15%) with a whole hole in either functional, which is no fresh test. Half a hole does as well on the oxides, but gives no separate first peak in the hydroxide. The heights weren't checked, and we found no measured spectrum of a film like these or of a defect.", "summary_of": "O K edges", "density_g/cm³": 5.67, "cells": 8, "the change from the perfect film in the edge of the most changed O within 4 Å at charge +2, in eV": {"values": 35, "how_many_of_those_are_of_a_form_that": {"leaves a lasting rearrangement of the film": 18, "relaxes to another structure in HSE06": 1, "lies over another that a wider search found at its site": 6}, "mean": {"r²SCAN, whole hole": -0.21, "r²SCAN, half a hole": -0.25, "LAK, whole hole": -0.26}, "standard_deviation": {"r²SCAN, whole hole": 0.45, "r²SCAN, half a hole": 0.45, "LAK, whole hole": 0.45}, "least": {"r²SCAN, whole hole": -1.32, "r²SCAN, half a hole": -1.12, "LAK, whole hole": -1.41}, "most": {"r²SCAN, half a hole": 0.87, "LAK, whole hole": 0.98}, "mean_by_the_atom's_neighbours,_or_for_a_hydroxyl's_H_by_its_O's": {"GaZn2 (3 values)": {"r²SCAN, whole hole": -0.68}, "GaZn3 (5 values)": {"r²SCAN, whole hole": 0.18, "r²SCAN, half a hole": 0.12, "LAK, whole hole": 0.13}, "In2Zn2 (3 values)": {"r²SCAN, whole hole": 0.11, "r²SCAN, half a hole": 0.08, "LAK, whole hole": -0.01}, "InGaZn (3 values)": {"r²SCAN, whole hole": -0.51, "r²SCAN, half a hole": -0.4, "LAK, whole hole": -0.55}, "InGaZn2 (5 values)": {"r²SCAN, whole hole": -0.23, "r²SCAN, half a hole": -0.36, "LAK, whole hole": -0.27}}}, "the change from the perfect film in the edge of the most changed O within 4 Å at charge 0, in eV": {"values": 32, "how_many_of_those_are_of_a_form_that": {"leaves a lasting rearrangement of the film": 6, "relaxes to another structure in HSE06": 1, "is shallow in r²SCAN, and may ionise in a larger cell": 1}, "mean": {"r²SCAN, whole hole": -0.16, "r²SCAN, half a hole": -0.22, "LAK, whole hole": -0.16}, "standard_deviation": {"r²SCAN, whole hole": 0.37, "r²SCAN, half a hole": 0.4, "LAK, whole hole": 0.36}, "most": {"r²SCAN, whole hole": 0.8, "LAK, whole hole": 0.71}, "mean_by_the_atom's_neighbours,_or_for_a_hydroxyl's_H_by_its_O's": {"Ga2Zn (4 values)": {"r²SCAN, whole hole": -0.14, "r²SCAN, half a hole": -0.25, "LAK, whole hole": -0.12}, "GaZn3 (3 values)": {"r²SCAN, whole hole": -0.1, "r²SCAN, half a hole": -0.23, "LAK, whole hole": -0.11}, "InGaZn (3 values)": {"r²SCAN, whole hole": 0.0, "r²SCAN, half a hole": -0.08, "LAK, whole hole": -0.01}, "InGaZn2 (7 values)": {"r²SCAN, whole hole": -0.11, "r²SCAN, half a hole": -0.16, "LAK, whole hole": -0.12}, "InZn3 (3 values)": {"r²SCAN, whole hole": -0.15, "r²SCAN, half a hole": -0.2, "LAK, whole hole": -0.17}}}, "the change from the perfect film in the mean energy of the most changed O within 4 Å at charge +2, in eV": {"values": 35, "how_many_of_those_are_of_a_form_that": {"leaves a lasting rearrangement of the film": 18, "relaxes to another structure in HSE06": 1, "lies over another that a wider search found at its site": 6}, "mean": {"r²SCAN, whole hole": -0.03, "r²SCAN, half a hole": -0.09, "LAK, whole hole": -0.04}, "standard_deviation": {"r²SCAN, whole hole": 0.24, "r²SCAN, half a hole": 0.27, "LAK, whole hole": 0.24}, "least": {"r²SCAN, half a hole": -0.73}, "most": {"r²SCAN, whole hole": 0.57, "LAK, whole hole": 0.6}, "mean_by_the_atom's_neighbours,_or_for_a_hydroxyl's_H_by_its_O's": {"GaZn2 (3 values)": {"r²SCAN, whole hole": 0.08, "r²SCAN, half a hole": 0.01, "LAK, whole hole": 0.08}, "GaZn3 (5 values)": {"r²SCAN, whole hole": -0.16, "r²SCAN, half a hole": -0.18, "LAK, whole hole": -0.17}, "In2Zn2 (3 values)": {"r²SCAN, whole hole": -0.14, "r²SCAN, half a hole": -0.19, "LAK, whole hole": -0.16}, "InGaZn (3 values)": {"r²SCAN, whole hole": 0.07, "r²SCAN, half a hole": 0.06, "LAK, whole hole": 0.04}, "InGaZn2 (5 values)": {"r²SCAN, whole hole": 0.09, "r²SCAN, half a hole": -0.01, "LAK, whole hole": 0.1}}}, "the change from the perfect film in the mean energy of the most changed O within 4 Å at charge 0, in eV": {"values": 32, "how_many_of_those_are_of_a_form_that": {"leaves a lasting rearrangement of the film": 6, "relaxes to another structure in HSE06": 1, "is shallow in r²SCAN, and may ionise in a larger cell": 1}, "mean": {"r²SCAN, whole hole": 0.0, "r²SCAN, half a hole": -0.07, "LAK, whole hole": 0.0}, "standard_deviation": {"r²SCAN, whole hole": 0.24, "r²SCAN, half a hole": 0.26, "LAK, whole hole": 0.23}, "least": {"r²SCAN, whole hole": -0.38, "r²SCAN, half a hole": -0.48, "LAK, whole hole": -0.37}, "mean_by_the_atom's_neighbours,_or_for_a_hydroxyl's_H_by_its_O's": {"Ga2Zn (4 values)": {"r²SCAN, whole hole": 0.22, "r²SCAN, half a hole": 0.16, "LAK, whole hole": 0.22}, "GaZn3 (3 values)": {"r²SCAN, whole hole": -0.15, "r²SCAN, half a hole": -0.23, "LAK, whole hole": -0.14}, "InGaZn (3 values)": {"r²SCAN, whole hole": 0.15, "r²SCAN, half a hole": 0.15, "LAK, whole hole": 0.15}, "InGaZn2 (7 values)": {"r²SCAN, whole hole": -0.11, "r²SCAN, half a hole": -0.18, "LAK, whole hole": -0.11}, "InZn3 (3 values)": {"r²SCAN, whole hole": 0.08, "r²SCAN, half a hole": -0.02, "LAK, whole hole": 0.08}}}, "the edge of the most changed O within 4 Å at charge +2, in eV": {"values": 35, "how_many_of_those_are_of_a_form_that": {"leaves a lasting rearrangement of the film": 18, "relaxes to another structure in HSE06": 1, "lies over another that a wider search found at its site": 6}, "mean": {"r²SCAN, whole hole": 531.82, "r²SCAN, half a hole": 531.71, "LAK, whole hole": 531.69}, "standard_deviation": {"r²SCAN, whole hole": 0.53, "r²SCAN, half a hole": 0.56, "LAK, whole hole": 0.54}, "least": {"r²SCAN, whole hole": 530.62, "r²SCAN, half a hole": 530.66, "LAK, whole hole": 530.37}, "most": {"r²SCAN, whole hole": 532.76, "r²SCAN, half a hole": 532.69}, "mean_by_the_atom's_neighbours,_or_for_a_hydroxyl's_H_by_its_O's": {"GaZn2 (3 values)": {"r²SCAN, whole hole": 531.77, "r²SCAN, half a hole": 531.81, "LAK, whole hole": 531.61}, "GaZn3 (5 values)": {"r²SCAN, whole hole": 532.42, "r²SCAN, half a hole": 532.32, "LAK, whole hole": 532.28}, "In2Zn2 (3 values)": {"r²SCAN, whole hole": 531.68, "r²SCAN, half a hole": 531.54, "LAK, whole hole": 531.51}, "InGaZn (3 values)": {"r²SCAN, whole hole": 531.48, "r²SCAN, half a hole": 531.48, "LAK, whole hole": 531.32}, "InGaZn2 (5 values)": {"r²SCAN, whole hole": 531.97, "r²SCAN, half a hole": 531.81, "LAK, whole hole": 531.87}}}, "the edge of the most changed O within 4 Å at charge 0, in eV": {"values": 32, "how_many_of_those_are_of_a_form_that": {"leaves a lasting rearrangement of the film": 6, "relaxes to another structure in HSE06": 1, "is shallow in r²SCAN, and may ionise in a larger cell": 1}, "mean": {"r²SCAN, whole hole": 531.91, "r²SCAN, half a hole": 531.78, "LAK, whole hole": 531.83}, "standard_deviation": {"r²SCAN, whole hole": 0.43, "r²SCAN, half a hole": 0.52, "LAK, whole hole": 0.44}, "least": {"r²SCAN, whole hole": 530.8, "r²SCAN, half a hole": 530.56, "LAK, whole hole": 530.74}, "mean_by_the_atom's_neighbours,_or_for_a_hydroxyl's_H_by_its_O's": {"Ga2Zn (4 values)": {"r²SCAN, whole hole": 532.27, "r²SCAN, half a hole": 532.3, "LAK, whole hole": 532.2}, "GaZn3 (3 values)": {"r²SCAN, whole hole": 532.39, "r²SCAN, half a hole": 532.27, "LAK, whole hole": 532.27}, "InGaZn (3 values)": {"r²SCAN, whole hole": 531.74, "r²SCAN, half a hole": 531.59, "LAK, whole hole": 531.67}, "InGaZn2 (7 values)": {"r²SCAN, whole hole": 532.0, "r²SCAN, half a hole": 531.83, "LAK, whole hole": 531.93}, "InZn3 (3 values)": {"r²SCAN, whole hole": 531.9, "r²SCAN, half a hole": 531.68, "LAK, whole hole": 531.82}}}, "the mean energy of the most changed O within 4 Å at charge +2, in eV": {"values": 35, "how_many_of_those_are_of_a_form_that": {"leaves a lasting rearrangement of the film": 18, "relaxes to another structure in HSE06": 1, "lies over another that a wider search found at its site": 6}, "mean": {"r²SCAN, whole hole": 538.49, "r²SCAN, half a hole": 538.72, "LAK, whole hole": 538.43}, "standard_deviation": {"r²SCAN, whole hole": 0.24, "r²SCAN, half a hole": 0.31, "LAK, whole hole": 0.24}, "least": {"r²SCAN, whole hole": 538.04, "r²SCAN, half a hole": 538.17, "LAK, whole hole": 537.97}, "most": {"r²SCAN, whole hole": 538.99, "r²SCAN, half a hole": 539.37, "LAK, whole hole": 538.97}, "mean_by_the_atom's_neighbours,_or_for_a_hydroxyl's_H_by_its_O's": {"GaZn2 (3 values)": {"r²SCAN, whole hole": 538.66, "r²SCAN, half a hole": 538.94, "LAK, whole hole": 538.59}, "GaZn3 (5 values)": {"r²SCAN, whole hole": 538.51, "r²SCAN, half a hole": 538.86, "LAK, whole hole": 538.45}, "In2Zn2 (3 values)": {"r²SCAN, whole hole": 538.26, "r²SCAN, half a hole": 538.38, "LAK, whole hole": 538.17}, "InGaZn (3 values)": {"r²SCAN, whole hole": 538.54, "r²SCAN, half a hole": 538.8, "LAK, whole hole": 538.46}, "InGaZn2 (5 values)": {"r²SCAN, whole hole": 538.49, "r²SCAN, half a hole": 538.74, "LAK, whole hole": 538.45}}}, "the mean energy of the most changed O within 4 Å at charge 0, in eV": {"values": 32, "how_many_of_those_are_of_a_form_that": {"leaves a lasting rearrangement of the film": 6, "relaxes to another structure in HSE06": 1, "is shallow in r²SCAN, and may ionise in a larger cell": 1}, "mean": {"r²SCAN, whole hole": 538.51, "r²SCAN, half a hole": 538.72, "LAK, whole hole": 538.47}, "standard_deviation": {"r²SCAN, whole hole": 0.24, "r²SCAN, half a hole": 0.31, "LAK, whole hole": 0.24}, "least": {"r²SCAN, whole hole": 537.92, "LAK, whole hole": 537.89}, "mean_by_the_atom's_neighbours,_or_for_a_hydroxyl's_H_by_its_O's": {"Ga2Zn (4 values)": {"r²SCAN, whole hole": 538.74, "r²SCAN, half a hole": 539.1, "LAK, whole hole": 538.69}, "GaZn3 (3 values)": {"r²SCAN, whole hole": 538.58, "r²SCAN, half a hole": 538.87, "LAK, whole hole": 538.52}, "InGaZn (3 values)": {"r²SCAN, whole hole": 538.58, "r²SCAN, half a hole": 538.84, "LAK, whole hole": 538.54}, "InGaZn2 (7 values)": {"r²SCAN, whole hole": 538.44, "r²SCAN, half a hole": 538.65, "LAK, whole hole": 538.41}, "InZn3 (3 values)": {"r²SCAN, whole hole": 538.69, "r²SCAN, half a hole": 538.81, "LAK, whole hole": 538.63}}}}